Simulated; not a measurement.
{"formula": "MgCu4Ge", "space_group": "F-43m", "property": "orbital make-up of the electronic states", "method": {"name": "r²SCAN, with Löwdin's projections of the states", "program": "our DFT code", "known_error": "In our tests on 61 crystals, our DFT code and VASP agreed within 0.05 eV on a centre and 1 point on a share nine times in ten, but another choice of orbitals often changes a share by 10 to 60% of itself, and typically moves a centre by 0.1 eV, or by 0.3 for an early metal's d and 0.7 for a metal's p."}, "notes": ["Our DFT code projects the states on free atoms' orbitals, made orthogonal by Löwdin's method, and our own script averages over energy, so counts and shares are approximate.", "A shell's centre is the mean energy of the middle 80% of its filled states, over all its element's atoms, and its marks are the means around their 10% and 90% points. Its count includes its share of the bonds, so a formally empty shell has one too.", "Energies are from the Fermi level, and states are counted down to −12 eV, or −17 for Ge 4s and Ge 4p. A shell may have gaps between its marks, so its centre is a mean and needn't be a level. Weight in a distant band can pull a mark far out, and the centre too.", "Densities of states are of both spins, and are converged to about 5%, except beside narrow peaks and in dips. Those at the Fermi level are averaged over about 0.1 eV, so beside a steep edge they take in its tail."], "caution": "Some of these results are doubtful; see the notes after them.", "values": {"filled_shells": {"Cu 3d": {"electrons_per_atom": 9.8, "centre_eV": -3.12, "lower_mark_eV": -4.5, "upper_mark_eV": -1.9}, "Ge 4s": {"electrons_per_atom": 1.7, "centre_eV": -8.42, "lower_mark_eV": -10.4, "upper_mark_eV": -2.0}, "Ge 4p": {"electrons_per_atom": 3.6, "centre_eV": -3.5, "lower_mark_eV": -6.6, "upper_mark_eV": -0.6}}, "states_at_the_fermi_level_per_eV_per_atom": 0.13, "mean_states_per_eV_per_atom_in_ranges_from_the_fermi_level": {"−1.5 to 0 eV": 0.44, "−0.3 to 0 eV": 0.18, "0 to 0.3 eV": 0.1, "0 to 1.5 eV": 0.24}, "shares_at_the_fermi_level_percent": {"Ge 4p": 33, "Cu 3d": 25, "Ge 4s": 1, "the rest": 41}, "states_at_the_fermi_level_per_eV_per_atom_of_its_element": {"Cu 3d": 0.05, "Ge 4s": 0.008, "Ge 4p": 0.26}}, "structure": {"cell": {"a": 6.864}, "sites": [["Mg", "4a", 0, 0, 0], ["Cu", "16e", 0.6253, 0.6253, 0.6253], ["Ge", "4c", 0.25, 0.25, 0.25]], "relaxed_in": "r²SCAN", "starting_structure": "a calculated one from the Alexandria database"}, "ground_state": {"method": "r²SCAN", "program": "our DFT code", "energy_above_hull_meV_per_atom": 73, "magnetic_order": "none"}, "notes_on_the_results": {"notes": ["Within 1.5 eV of the Fermi level the density of states, per eV and atom and averaged over about 0.1 eV, is highest (0.68) at −0.85 eV. Within 1.5 eV of the Fermi level it is lowest (0.086) at +0.30 eV.", "The rest of the states lies in shells that aren't named, such as most elements' outer s, or in no orbital, as between the atoms. At the Fermi level it is so large that the named shells are a poor description. Most metals' empty p shells aren't projected on, so their neighbours' counts and shares take in part of that weight."]}, "run_times": {"this_property": ["Our DFT code, r²SCAN single point with density of states (6 atoms, 9×9×9 k-mesh, 17×17×17 k-mesh for the density of states): 27 s on 4 vCPUs (AMD EPYC)."]}}